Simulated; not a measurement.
{"formula": "CdAlAsSe", "space_group": "R3m", "property": "doping limits", "method": {"name": "r²SCAN+rVV10 supercells of the charged native defects, at one k-point, corrected for their size, and set against HSE06's band edges", "program": "VASP 6.6.1, with our DFT code for the band edges and the permittivity, and pydefect 0.10.1 for the correction", "known_error": "Where two crystals' limits differed by 0.75 eV or more, the one with the lower value had reached the higher measured carrier density in 26 of 26 p-type pairs, mostly against three oxides, and 36 of 47 n-type ones, and in wide gaps the limits can be too hopeful by 0.7 eV or more."}, "notes": ["The limits are from vacancies of Cd, Al, As and Se; interstitial Cd, Al, As and Se; the antisites Se on As, Se on Cd, Se on Al, As on Cd, As on Al, Cd on Se, Cd on As, Al on Se, Al on Cd, As on Se, Cd on Al and Al on As. Net charges are in brackets, with any spin. With its electrons paired, each is taken at its usual charges, or, if it has none, at growing charges of both signs, up to one that is too great for it, and beyond 4 only as far as its ions' full charges lead. Unpaired electrons are tried where one of those states has a level for them. A listed state needn't be the defect's stable one anywhere in the gap, and at a high charge may include carriers that the host traps beside it. The supercell has 48 atoms, and its images lie 11.0 Å apart. There, at one mean-value k-point, away from Γ, VASP relaxed 116 defect structures with PBEsol, and then, with r²SCAN+rVV10, each defect's best at each charge that it held. A relaxation stops, often at its first step in the second functional, once it is predicted to gain under 4 meV more in the first or 8 meV in the second, and that gain is counted. One that runs out of steps may have up to 50 meV left. The size correction (after Kumagai and Oba) uses a static permittivity of 10.0 to 10.5 by axis.", "A limit is the Fermi level at which the first of these native defects costs nothing, and says nothing of whether a dopant dissolves or is shallow.", "The remaining notes are on the crystal's structure and ground state.", "The gap in r²SCAN+rVV10 is typically 20 to 30% too narrow, by our tests."], "values": {"host_band_gap_eV": 2.01, "p_type_limit_above_valence_band_eV": 0.61, "n_type_limit_below_conduction_band_eV": 0.12, "growth_for_these_limits": "the best for each doping"}, "structure": {"cell": {"a": 4.104, "c": 20.663}, "sites": [["Cd", "3a", 0, 0, 0], ["Al", "3a", 0, 0, 0.4935], ["As", "3a", 0, 0, 0.1254], ["Se", "3a", 0, 0, 0.6105]], "relaxed_in": "r²SCAN+rVV10", "starting_structure": "a calculated one, made by putting other elements into a structure from the Materials Project or the Crystallography Open Database and relaxing it with the learned potential PET-OMat"}, "ground_state": {"method": "r²SCAN+rVV10", "program": "our DFT code", "energy_above_hull_meV_per_atom": 11, "magnetic_order": "none"}, "notes_on_the_results": {"notes": ["Aligned by the mean electrostatic potential, HSE06's valence-band top lies 0.24 eV below r²SCAN+rVV10's, and its conduction-band bottom 0.14 eV above r²SCAN+rVV10's, whose gap is 1.62 eV with the supercell's settings. The chemical potentials are bounded by the crystal's competing phases, calculated in our DFT code with r²SCAN+rVV10 at 0 K. Any lower form of its own formula is ignored. These energies put the crystal 11 meV per atom above its competing phases of other formulas, which is within the functional's error, so it is taken as level with them, which narrows the chemical potentials' range or fixes them.", "p-type limit: 0.61 eV, counted from the valence-band top into the gap. With the Fermi level there, Al on Cd (+) costs nothing. This is with chemical potentials, counted from the elements at 0 K, of −0.19 eV for Cd, −1.11 eV for Al, −0.10 eV for As and −1.26 eV for Se, in equilibrium with solid AlAs from the Materials Project, solid CdSe from the Materials Project, solid CdAs₂ from the Materials Project and solid CdAs from the Materials Project.", "In that growth, with the Fermi level at the valence-band top, the formation energies, in the order in which the donors would pin it, are −0.61 eV for Al on Cd (+), −0.27 eV for Se on As (+), 0.13 eV for interstitial Al (3+), 0.14 eV for interstitial Cd (2+), 0.28 eV for As on Al (2+), 0.51 eV for the Se vacancy (2+), 0.55 eV for Cd on Se (2+), 1.18 eV for Cd on Se (3+, spin 1/2), 1.47 eV for Al on Se (3+), 2.00 eV for Cd on Se (4+), 1.85 eV for As on Cd (3+), 1.88 eV for interstitial As (3+), 1.97 eV for the As vacancy (3+), 2.15 eV for Cd on As (3+), 1.45 eV for As on Cd (2+, spin 1/2), 3.00 eV for Cd on As (4+, spin 1/2), 4.04 eV for Cd on As (5+), 0.85 eV for As on Al (+, spin 1/2), 1.72 eV for interstitial Al (2+, spin 1/2), 2.03 eV for Al on Se (2+, spin 1/2), 3.32 eV for Se on Al (3+), 2.26 eV for interstitial As (2+, spin 1/2), 2.32 eV for Cd on As (2+, spin 1/2), 1.20 eV for the Se vacancy (+, spin 1/2), 2.64 eV for the As vacancy (2+, spin 1/2), 2.85 eV for Se on Al (2+, spin 1/2), 1.43 eV for Cd on Se (+, spin 1/2), 1.55 eV for As on Cd (+), 3.71 eV for Se on Cd (2+), 2.22 eV for interstitial As (+), 2.67 eV for the As vacancy (+), 2.76 eV for Al on Se (+), 2.89 eV for Se on Al (+), 2.92 eV for Cd on As (+) and 3.70 eV for Se on Cd (+, spin 1/2). Where a defect costs more at a greater charge, by these energies it never takes that charge with the Fermi level in the gap. Al on Cd (+) has 3 Se at 2.44 Å and 1 As at 2.51 Å, where Cd had 1 As at 2.59 Å and 3 Se at 2.64 Å.", "n-type limit: 0.12 eV, counted from the conduction-band bottom into the gap. With the Fermi level there, Cd on Al (−) costs nothing. By HSE06's edges that is too near the edge to tell whether n-type doping is hindered. This is with chemical potentials, counted from the elements at 0 K, of 0.00 eV for Cd, −0.44 eV for Al, −0.78 eV for As and −1.45 eV for Se, in equilibrium with elemental Cd, solid AlAs from the Materials Project, solid CdSe from the Materials Project and solid CdAl₂Se₄ from the Materials Project.", "In that growth, with the Fermi level at the conduction-band bottom, the formation energies, in the order in which the acceptors would pin it, are −0.12 eV for Cd on Al (−), 0.00 eV for As on Se (−), 0.25 eV for the Cd vacancy (2−), 1.62 eV for the Al vacancy (3−), 1.21 eV for the Se vacancy (2−), 2.50 eV for the Se vacancy (3−, spin 1/2), 2.09 eV for the Al vacancy (2−, spin 1/2), 4.32 eV for the As vacancy (4−, spin 1/2), 3.35 eV for the As vacancy (3−), 1.14 eV for the Se vacancy (−, spin 1/2), 2.31 eV for the As vacancy (2−, spin 1/2), 2.35 eV for Al on As (2−), 3.61 eV for Cd on As (3−), 2.49 eV for Cd on Se (2−), 3.95 eV for Al on Se (3−), 5.33 eV for Cd on Se (4−), 4.04 eV for Cd on Se (3−, spin 1/2), 2.99 eV for Cd on As (2−, spin 1/2), 3.09 eV for Al on Se (2−, spin 1/2), 4.90 eV for interstitial As (3−), 3.89 eV for interstitial Se (2−), 4.31 eV for interstitial As (2−, spin 1/2), 2.24 eV for Cd on Se (−, spin 1/2), 2.52 eV for the As vacancy (−, spin 1), 2.64 eV for Al on As (−, spin 1/2), 2.68 eV for Al on Se (−), 2.78 eV for Cd on As (−), 3.03 eV for interstitial As (−) and 4.05 eV for interstitial Se (−, spin 1/2). Where a defect costs more at a greater charge, by these energies it never takes that charge with the Fermi level in the gap. Cd on Al (−) has 3 As at 2.61 Å and 1 Se at 2.67 Å, where Al had 1 Se at 2.42 Å and 3 As at 2.48 Å.", "Se on Cd (4+), Se on Cd (3+), Al on Se (5+) and Al on Se (4+) are left out, since each doesn't hold that charge here, and takes electrons from the valence band or from distant atoms. Whether a defect holds a charge was tested only in PBEsol or r²SCAN, so a state that is left out might be held with the Fermi level between r²SCAN's band edge and HSE06's. A hole or an electron in a wide orbital that is made of a band's own states is taken to move with that band's edge from r²SCAN to HSE06. The formation energies above include that change, which is 0.14 eV for the Se vacancy (3−, spin 1/2), 0.28 eV for Cd on Se (4−) and 0.14 eV for Cd on Se (3−, spin 1/2)."]}, "run_times": {"this_property": ["Our DFT code, r²SCAN single point, 2 runs (4 atoms): 6 s (108 k-points) and 7 s (400 k-points) on 4 vCPUs (Intel Xeon 6975P-C).", "Our DFT code, r²SCAN single point with band energies, 3 runs (4 atoms): from 4 s (108 k-points, bands at 3 k-points) to 10 s (108 k-points, bands at 68 k-points) on 4 vCPUs, summing to 21 s.", "Our DFT code, HSE06 single point (4 atoms, 108 k-points): 13 s on 16 vCPUs (AMD EPYC).", "Our DFT code, r²SCAN DFPT Γ-point phonons, permittivity and Born charges with their ground state (4 atoms, 196 k-points, 9×9×9 k-mesh for the density and further k-points of its own for the field's response): 78 s on 4 vCPUs (AMD EPYC).", "pydefect, finite-size charge corrections, 181 runs: 2 to 4 s each on 4 vCPUs, summing to 6.9 min.", "Its runs, timed or not, include those on the perfect crystal, and any on an element, but not those behind its hull of competing phases."]}}